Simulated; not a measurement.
{"formula": "CuSbSe2", "space_group": "R3m", "property": "relaxed structure and formation energy", "method": {"name": "r²SCAN+rVV10", "program": "dft", "known_error": "On layered crystals in our tests, it missed measured formation enthalpies by 0.08 eV per atom and volumes by 1.9% on average. Its competing phases and elements may have used any of our builds. Put on one zero, their energies agreed within 0.13 meV per atom in nine of ten, but about one magnetic run in fifty ended in another state."}, "notes": ["The values with spin–orbit coupling rest on a further run, with no atom moved. All the others leave it out.", "The hull is built from a list of measured and predicted phases of these elements, in the same method. Most of those were relaxed by a learned potential and then loosely by DFT, which in a few left the potential's cell as it was.", "In our tests the cohesive energies of 22 transition metals missed by 0.4 eV per atom on average, and a compound carries its elements' errors in proportion.", "The states at the Fermi level are averaged over about 0.1 eV.", "A label such as Se1 counts that element's sites, in the structure's order.", "The formation energy is relative to fcc Cu, rhombohedral Sb and trigonal Se.", "r²SCAN+rVV10 puts Cu's and Ag's filled d levels too high, so such a compound's gap is typically 0.6 to 1.1 eV too narrow, and can close."], "values": {"formation_energy_eV_per_atom": -0.116, "energy_above_hull_meV_per_atom": 131, "cohesive_energy_eV_per_atom": 3.2, "band_gap_eV": 0.0, "states_at_fermi_level_per_eV_per_atom": 0.26, "unenhanced_sommerfeld_coefficient_mJ_per_K2_per_mol_of_atoms": 0.62, "density_g_per_cm3": 6.11, "volume_Å3_per_atom": 23.31, "magnetic_order": "none", "formation_energy_with_spin_orbit_eV_per_atom": -0.111, "band_gap_with_spin_orbit_eV": 0.0, "states_at_fermi_level_with_spin_orbit_per_eV_per_atom": 0.26, "dimensions_of_bonding": 2, "is_polar": true, "nearest_neighbours_Å": {"Cu–Se": 2.33, "Sb–Se": 2.79}, "neighbours": {"Cu": "3 Se at 2.33 Å and 3 Sb at 2.99 Å", "Sb": "3 Se at 2.79 Å and 3 Cu at 2.99 Å [3 more Se at 3.33 Å]", "Se1": "3 Sb at 2.79 Å", "Se2": "3 Cu at 2.33 Å"}, "shortest_distances_of_other_pairs_Å": {"Cu–Cu": 3.94, "Sb–Sb": 3.94}, "lowest_mixture_of_other_formulas": [{"formula": "Sb2Se3", "space_group": "Pnma", "share_of_atoms": 0.625, "formation_energy_eV_per_atom": -0.289, "structure_is_from": "the Materials Project"}, {"formula": "Cu3Se2", "space_group": "P-42_1m", "share_of_atoms": 0.312, "formation_energy_eV_per_atom": -0.182, "structure_is_from": "the Materials Project"}, {"formula": "Cu", "share_of_atoms": 0.062}], "energy_above_that_mixture_meV_per_atom": 122}, "measured": ["Measured on CuSbSe2 (phase not stated): band gap 1.1 eV (approximate).", "Measured on CuSbSe2 (phase not stated): band gap 1.1 eV (direct, p-type).", "Measured on CuSbSe2 (Pnma): formation enthalpy -98.5 kJ/mol (298 K, EMF).", "Measured on CuSbSe2 (Pnma): formation enthalpy -98.49 kJ/mol (powder, 298 K, EMF).", "Measured on CuSbSe2 (orthorhombic, Pnma): optical gap 1.05 eV (single crystal, solvothermally grown)."], "structure": {"cell": {"a": 3.944, "c": 20.765}, "sites": [["Cu", "3a", 0, 0, 0], ["Sb", "3a", 0, 0, 0.2402], ["Se", "3a", 0, 0, 0.4955], ["Se", "3a", 0, 0, 0.6907]], "relaxed_in": "r²SCAN+rVV10", "before_relaxation": {"source": "a calculated one from the Alexandria database", "space_group": "R3m", "cell": {"a": 3.984, "c": 22.4}, "sites": [["Cu", "3a", 0, 0, 0], ["Sb", "3a", 0, 0, 0.2453], ["Se", "3a", 0, 0, 0.5058], ["Se", "3a", 0, 0, 0.6881]]}}, "notes_on_the_results": {"notes": ["DFT reaches this structure both by itself and after a learned potential has taken the relaxation's first steps. No distortion of lower symmetry was looked for, except any that an order of spins or orbitals brings, so the crystal may be unstable against one.", "Through its 3 Se, Cu shares corners with 6 Cu (Cu–Se–Cu 116°). Through its 3 Se, Sb shares corners with 6 Sb (Sb–Se–Sb 90°).", "The strongest bonds, judged by their lengths, form layers, and the shortest contact between those is Se–Se at 3.66 Å.", "The crystal lies 131 meV per atom above another structure of this formula, one from the Materials Project in space group Pnma. That structure has a formation energy of −0.246 eV per atom and 23.5 Å³ per atom, and is listed with 16 atoms in its primitive cell. On its own mesh of k-points, that structure's gap is 0.7 eV in r²SCAN+rVV10 (a full calculation, which looks between those k-points, may find it up to 1 eV narrower, or closed). The Materials Project or the COD lists a sample in that space group.", "No lower state came from starting with parallel spins.", "It has no gap, as the valence and conduction bands overlap, by at least 0.44 eV.", "With spin–orbit coupling it has no gap, as the valence and conduction bands overlap by at least 0.49 eV. Without it there is none, as they overlap by at least 0.44 eV. The two overlaps come from different k-points, so a change in them needn't all be the coupling's."]}, "run_times": {"relaxation_and_ground_state": ["The learned potential PET-MAD, first guess at the structure, which DFT may not use (4 atoms): 8 s on 4 vCPUs (AMD EPYC).", "r²SCAN+rVV10 single point, 5 runs (4 atoms): from 5 s (392 k-points, light settings) to 8 s (100 k-points, spin-polarised) on 4 vCPUs (Intel Xeon), summing to 35 s.", "r²SCAN+rVV10 relaxation, 3 runs (4 atoms): from 5 s (196 k-points, 3 steps) to 45 s (400 k-points, 9 steps) on 4 vCPUs (Intel Xeon), summing to 73 s.", "r²SCAN+rVV10 relaxation (4 atoms, 2,704 k-points, 6 steps): 25 s on 16 vCPUs (Intel Xeon).", "r²SCAN+rVV10 single point with band energies, 3 runs (4 atoms, 500 k-points): from 6 s (bands at 11 k-points) to 33 s (bands at 266 k-points) on 4 vCPUs (Intel Xeon), summing to 61 s.", "r²SCAN+rVV10 single point with band energies (4 atoms, 500 k-points, bands at 836 k-points): 15 s on 16 vCPUs (Intel Xeon).", "r²SCAN+rVV10 single point with density of states (4 atoms, 1,728 k-points): 16 s on 16 vCPUs (Intel Xeon).", "r²SCAN+rVV10+SOC single point with density of states (4 atoms, 1,728 k-points): 41 s on 16 vCPUs (Intel Xeon).", "r²SCAN+rVV10+SOC single point with band energies (4 atoms, 1,728 k-points, bands at 10 k-points): 29 s on 16 vCPUs (Intel Xeon).", "Together these used 45 vCPU-minutes."]}}